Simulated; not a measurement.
{"formula": "Ba2RhO5", "space_group": "Pnma", "property": "relaxed structure and formation energy", "method": {"name": "r²SCAN", "program": "dft", "known_error": "On oxides and halides in our tests, it missed measured formation enthalpies by 0.07 eV per atom and volumes by 1% on average. Its competing phases and elements may have used any of our builds. Put on one zero, their energies agreed within 0.13 meV per atom in nine of ten, but about one magnetic run in fifty ended in another state."}, "notes": ["A learned potential took the relaxation's first steps, and DFT finished it. No distortion of lower symmetry was looked for, except any that an order of spins or orbitals brings, so the crystal may be unstable against one.", "The hull is built from a list of measured and predicted phases of these elements, in the same method. Most of those were relaxed by a learned potential and then loosely by DFT, which in a few left the potential's cell as it was.", "In our tests the cohesive energies of 22 transition metals missed by 0.4 eV per atom on average, and a compound carries its elements' errors in proportion.", "A label such as Ba1 counts that element's sites, in the structure's order.", "The formation energy is relative to bcc Ba, fcc Rh and O₂ molecules.", "Our list of phases has no other structure of this formula, so none was compared.", "Its gap is called direct or indirect in the zone of the magnetic cell, which is twice as large as the crystal's primitive cell and folds its bands.", "The calculation leaves out spin–orbit coupling, which is strong on Rh, and can change or remove the moments, and with them the order and any gap.", "r²SCAN can choose the wrong magnetic order, or give one to a crystal that really has none."], "caution": "Some of these results are doubtful; see the notes after them.", "values": {"formation_energy_eV_per_atom": -1.935, "energy_above_hull_meV_per_atom": 13, "cohesive_energy_eV_per_atom": 4.9, "band_gap_eV": 0.75, "gap_is_direct": true, "least_direct_gap_eV": 0.75, "density_g_per_cm3": 6.36, "volume_Å3_per_atom": 14.93, "magnetic_order": "antiferromagnetic", "kind_of_order_is_decided_in_this_method": true, "net_moment_μB_per_formula_unit": 0.0, "dimensions_of_bonding": 3, "is_polar": false, "nearest_neighbours_Å": {"Rh–O": 1.86, "Ba–O": 2.69}, "neighbours": {"Ba1": "10 O at 2.69 to 2.85 Å", "Ba2": "11 O (10 at 2.72 to 2.95 and 1 at 3.34 Å) [2 more O at 3.88 Å]", "Rh": "6 O at 1.86 to 2.05 Å [RhO₆ octahedron, uneven bonds, angles 87 to 95°]", "O1": "2 Rh at 2.05 Å (180° apart) and 4 Ba (2 at 2.78 and 2 at 2.94 Å)", "O2": "1 Rh at 1.95 Å and 5 Ba (4 at 2.69 to 2.86 and 1 at 3.34 Å)", "O3 and O4": "1 Rh at 1.86 to 1.87 Å and 4 Ba at 2.72 to 2.95 Å"}, "shortest_distances_of_other_pairs_Å": {"Ba–Rh": 3.45, "Ba–Ba": 3.78}, "lowest_mixture_of_other_formulas": [{"formula": "BaRhO3", "space_group": "Pnma", "share_of_atoms": 0.625, "formation_energy_eV_per_atom": -1.864, "structure_is_from": "our own calculations"}, {"formula": "BaO2", "space_group": "I4/mmm", "share_of_atoms": 0.375, "formation_energy_eV_per_atom": -2.087, "structure_is_from": "the Materials Project"}], "energy_above_that_mixture_meV_per_atom": 13}, "structure": {"cell": {"a": 7.322, "b": 5.683, "c": 11.484}, "sites": [["Ba", "4c", 0.019, 0.25, 0.2082], ["Ba", "4c", 0.33, 0.25, 0.9214], ["Rh", "4c", 0.3259, 0.25, 0.566], ["O", "4a", 0, 0, 0], ["O", "4c", 0.2066, 0.25, 0.4143], ["O", "4c", 0.4741, 0.25, 0.6983], ["O", "8d", 0.1777, 0.0083, 0.6205]], "relaxed_in": "r²SCAN", "before_relaxation": {"source": "a calculated one from the Alexandria database", "space_group": "Pnma", "cell": {"a": 7.472, "b": 5.762, "c": 11.661}, "sites": [["Ba", "4c", 0.0221, 0.25, 0.2075], ["Ba", "4c", 0.3291, 0.25, 0.9204], ["Rh", "4c", 0.3251, 0.25, 0.564], ["O", "4a", 0, 0, 0], ["O", "4c", 0.2105, 0.25, 0.4096], ["O", "4c", 0.4688, 0.25, 0.6997], ["O", "8d", 0.175, 0.0072, 0.6172]]}}, "notes_on_the_results": {"notes": ["Through its 10 O, Ba1 shares faces with 8 Ba and 3 Rh, and corners with 7 Ba and 3 Rh. Through its 11 O, Ba2 shares faces with 8 Ba and 4 Rh, and corners with 9 Ba and 1 Rh. Through its 6 O, Rh shares faces with 7 Ba, and corners with 4 Ba and 2 Rh (Rh–O–Rh 180°).", "Without a U, the gap in r²SCAN of a compound with moments on an open d shell can be several times too narrow."]}, "run_times": {"relaxation_and_ground_state": ["The learned potential PET-MAD, first guess at the structure, which DFT may not use (32 atoms): 16 s on 4 vCPUs (AMD EPYC).", "r²SCAN single point, 2 runs (32 atoms): 41 s (48 k-points, light settings) and 54 s (24 k-points, spin-polarised) on 4 vCPUs (Intel Xeon).", "r²SCAN single point, 16 runs (spin-polarised): from 10 s (32 atoms, 48 k-points, light settings) to 71 s (64 atoms, 24 k-points, light settings) on 16 vCPUs, summing to 10 min.", "r²SCAN relaxation, 2 runs (spin-polarised): 22 s (32 atoms, 48 k-points, 6 steps) and 62 s (64 atoms, 24 k-points, 5 steps) on 16 vCPUs.", "r²SCAN single point with band energies, 2 runs (64 atoms, 48 k-points, spin-polarised): 3.8 min (bands at 46 k-points) and 3.8 min (bands at 27 k-points) on 16 vCPUs (Intel Xeon).", "Together these used 5.3 vCPU-hours."]}}